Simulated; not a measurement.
{"series": "Loss of NHiPr from MMe2(NHiPr) as a radical, in the gas", "what_changes": "the central atom, M", "about": "These values are gathered from the members' own records, and the series may have further members that aren't given here. A pair of members is compared in the methods that have both. The methods disagree on it if two put it in opposite orders, each by more than any stated margin, and it's otherwise too close to tell if one is within that margin. Signs are counted likewise. A percentage is null where the mean size is within the margin. Agreement between methods doesn't show that they're right.", "quantities": [{"quantity": "the reaction's enthalpy at 298 K, in kJ/mol", "methods_and_checks": ["Single points, in Gaussian bases, on PBE0-D3(BJ) structures, with shared vibrational and spin–orbit terms. CCSD(T) is in a triple-zeta basis, with MP2's correction to quadruple zeta. A member may never have been made. The check that follows covers only the members that are marked as within it. On 36 measured main-group bond enthalpies (nearly all to H, halogens or alkyls, and none of them to Ga or In), ωB97M-V is off by a mean of 10 kJ/mol (3.1%), and passes the marks that were set beforehand."], "members": [{"member": "BMe2(NHiPr)", "ωB97M-V": 552.7, "PBE0-D3(BJ)": 531.3, "r²SCAN-D4": 512.3, "ωB97M(2)": 555.5, "CCSD(T)": 549.4}, {"member": "AlMe2(NHiPr)", "ωB97M-V": 437.3, "PBE0-D3(BJ)": 408.2, "r²SCAN-D4": 402.7, "ωB97M(2)": 436.4, "CCSD(T)": 433.5}, {"member": "GaMe2(NHiPr)", "ωB97M-V": 363.3, "PBE0-D3(BJ)": 350.8, "r²SCAN-D4": 342.6, "ωB97M(2)": 373.9, "CCSD(T)": 375.4}, {"member": "InMe2(NHiPr)", "ωB97M-V": 295.4, "PBE0-D3(BJ)": 279.8, "r²SCAN-D4": 269.5, "ωB97M(2)": 302.4, "CCSD(T)": 300.4}], "agreement": {"margin": 4.0, "all methods": {"on_each_member's_sign": {"agree": 4, "disagree": 0}, "on_each_pair's_order": {"agree": 6, "disagree": 0}}, "PBE0-D3(BJ) against ωB97M-V": {"on_each_member's_sign": {"agree": 4, "disagree": 0}, "on_each_pair's_order": {"agree": 6, "disagree": 0}, "mean_difference": -19.7, "mean_absolute_difference_as_percent_of_the_mean_size": 4.8, "mean_absolute_difference_in_changes_between_members_as_percent_of_their_mean_size": 6.6}, "r²SCAN-D4 against ωB97M-V": {"on_each_member's_sign": {"agree": 4, "disagree": 0}, "on_each_pair's_order": {"agree": 6, "disagree": 0}, "mean_difference": -30.4, "mean_absolute_difference_as_percent_of_the_mean_size": 7.4, "mean_absolute_difference_in_changes_between_members_as_percent_of_their_mean_size": 8.0}, "ωB97M(2) against ωB97M-V": {"on_each_member's_sign": {"agree": 4, "disagree": 0}, "on_each_pair's_order": {"agree": 6, "disagree": 0}, "mean_difference": 4.87, "mean_absolute_difference_as_percent_of_the_mean_size": 1.3, "mean_absolute_difference_in_changes_between_members_as_percent_of_their_mean_size": 4.6}, "CCSD(T) against ωB97M-V": {"on_each_member's_sign": {"agree": 4, "disagree": 0}, "on_each_pair's_order": {"agree": 6, "disagree": 0}, "mean_difference": 2.5, "mean_absolute_difference_as_percent_of_the_mean_size": 1.5, "mean_absolute_difference_in_changes_between_members_as_percent_of_their_mean_size": 6.6}}}, {"quantity": "the length of the bond that breaks, in Å", "methods_and_checks": ["Relaxed in PBE0-D3(BJ), in the DFT code. On 33 measured gas-phase bond lengths, PBE0-D3(BJ) is off by a mean of 0.009 Å (0.5%), and passes the marks that were set beforehand."], "members": [{"member": "BMe2(NHiPr)", "PBE0-D3(BJ)": 1.399}, {"member": "AlMe2(NHiPr)", "PBE0-D3(BJ)": 1.775}, {"member": "GaMe2(NHiPr)", "PBE0-D3(BJ)": 1.818}, {"member": "InMe2(NHiPr)", "PBE0-D3(BJ)": 2.027}]}]}